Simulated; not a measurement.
{"formula": "AlSb", "space_group": "F-43m", "property": "the optical frequencies, with the atoms that move in each", "method": {"name": "lattice dynamics at Γ, starting from the crystal as relaxed in vdW-DF2", "program": "VASP 6.6.1", "run_in": "vdW-DF2", "as_run": ["VASP calculated the vibrations at Γ from displacements in vdW-DF2, for the relaxed crystal."], "in_general": "The harmonic frequencies at the zone centre of the primitive cell are calculated in the ground state's own method and magnetic order, for a metal or an insulator. They leave out the longitudinal shift, anharmonicity and the rest of the zone, so they can't show that a crystal is stable. Against 15 or more crystals' measurements, r²SCAN's and HSE06's highest frequency was typically 2 or 3% off, more if soft. Our DFT code gives the force constants, or VASP the forces on displaced atoms, from which our own scripts take them. The scripts impose the crystal's symmetry and the acoustic sum rule, and find the modes."}, "notes": ["VASP calculated the vibrations at Γ from displacements in vdW-DF2, for the relaxed crystal."], "structure": {"cell": {"a": 6.35}, "sites": [["Al", "4a", 0, 0, 0], ["Sb", "4c", 0.25, 0.25, 0.25]], "relaxed_in": "vdW-DF2", "starting_structure": "a measured one from the Crystallography Open Database"}, "values": {"lowest_optical_vibration_at_Γ_in_cm⁻¹": 286, "highest_vibration_at_Γ_without_the_longitudinal_shift_in_cm⁻¹": 286}, "notes_on_the_results": {"notes": ["Optical vibrations at Γ in cm⁻¹: 286 (×3). Its kinetic energy is 82% Al and 18% Sb. In a polar crystal these are the transverse frequencies.", "Each element's frequency in cm⁻¹, if one of its atoms moved in every primitive cell, all in step, with the other atoms held, as a root mean square over sites and directions: Al 259 and Sb 122. The root mean square of all the frequencies at Γ, with the three acoustic ones as zero, is 202 cm⁻¹."]}, "run_times": {"this_calculation": ["VASP, vdW-DF2 forces in one displaced cell for Γ phonons, 2 runs (2 atoms, 9×9×9 k-mesh): 31 to 39 s each on 16 vCPUs (AMD EPYC)."]}}